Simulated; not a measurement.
{"formula": "MgS", "space_group": "F-43m", "property": "point defect", "of": {"defect": "P on S's site"}, "method": {"name": "DD-RSH-CAM supercell at one k-point, with the atoms held where r²SCAN left them after a search in PBEsol, and corrected for its size", "program": "VASP 6.6.1, with our DFT code for the band gap and the permittivities, and pydefect 0.10.1 for the correction", "known_error": "Four deep acceptors' levels were 0.4 to 1.2 eV deeper than measured."}, "notes": ["The remaining notes are on the crystal's structure and ground state.", "The gap in r²SCAN is typically 20 to 30% too narrow, by our tests."], "caution": "Some of these results are doubtful; see the notes after them.", "values": {"host_band_gap_eV": 5.6, "stable_charges": [3, 1, 0, -1], "further_charges_may_be_stable": true, "transition_levels": [{"charges": "+3/+1", "above_valence_band_eV": 1.58, "below_conduction_band_eV": 4.02}, {"charges": "+1/0", "above_valence_band_eV": 1.99, "below_conduction_band_eV": 3.61}, {"charges": "0/-1", "above_valence_band_eV": 2.84, "below_conduction_band_eV": 2.76}]}, "structure": {"cell": {"a": 5.663}, "sites": [["Mg", "4a", 0, 0, 0], ["S", "4c", 0.25, 0.25, 0.25]], "relaxed_in": "r²SCAN", "starting_structure": "a calculated one from the Open Quantum Materials Database"}, "ground_state": {"method": "r²SCAN", "program": "our DFT code", "energy_above_hull_meV_per_atom": 31, "magnetic_order": "none"}, "notes_on_the_results": {"notes": ["Charges from +3 to −1 were calculated, in a supercell of 54 atoms whose images lie 12.0 Å apart. There, at one mean-value k-point, away from Γ, VASP relaxed 20 defect structures with PBEsol, and then, with r²SCAN, the best at each charge that the defect held. A relaxation stops, often at its first step in the second functional, once it is predicted to gain under 4 meV more in the first or 8 meV in the second, and that gain is counted. One that runs out of steps may have up to 50 meV left. The size correction (after Kumagai and Oba) uses a static permittivity of 6.2.", "VASP then ran DD-RSH-CAM on five of the defect's structures and on the perfect cell, with the atoms held. Those are the states that were stable in r²SCAN or might become so, and the hybrid hasn't tested any other charge. The valence-band top is the perfect cell's highest level, moved by r²SCAN's step from its k-point to the true top, and the gap of 5.6 eV is DD-RSH-CAM's by our DFT code. DD-RSH-CAM's share of exact exchange falls from 100% at short range to 27% at long range, which is the inverse of the crystal's electronic permittivity, and is half way between at 0.4 Å.", "As the Fermi level rises through the gap, the defect's charge goes from +3 to +1, then 0, then −1. (+3/+1) lies 1.58 eV above the valence-band top and 4.02 eV below the conduction-band bottom. It takes more than one electron at once (negative U), and there the charge +2 lies 0.32 eV higher. (+1/0) lies 1.99 eV above the valence-band top and 3.61 eV below the conduction-band bottom. (0/−1) lies 2.84 eV above the valence-band top and 2.76 eV below the conduction-band bottom.", "Counting from the valence-band top, the study from r²SCAN's energies, in HSE06's gap of 4.5 eV, has (+3/+1) at 0.83 eV; (+1/0) at 1.15 eV; (0/−1) at 2.15 eV. That puts (+3/+1) 3.70 eV, (+1/0) 3.38 eV and (0/−1) 2.37 eV below HSE06's conduction-band bottom.", "At a charge of −1, it has 4 Mg at 2.41 Å, where S had 4 Mg at 2.45 Å. At a charge of 0, with one unpaired electron and 70% of the atoms' spin on one P, it has 4 Mg at 2.48 to 2.57 Å, where S had 4 Mg at 2.45 Å. At a charge of +1, it has 1 S at 2.23 Å and 3 Mg at 2.52 to 2.60 Å, where S had 4 Mg at 2.45 Å (of which 1 Mg is now 2.76 Å away), and lies 0.6 Å off the site, and one S atom has moved 1.2 Å towards the defect's site. At a charge of +3, it has 2 S at 2.18 to 2.23 Å, where S had 4 Mg at 2.45 Å (of which 4 Mg are now 2.67 to 4.40 Å away), and lies 2.1 Å off the site, and one Mg atom has moved 2.1 Å away from the defect's site.", "No charge more positive than +3 was calculated, though it may reach one, so a level may be missing. At a charge of +3 it has moved so far that it is really an interstitial beside a vacancy. Only the nearest neighbours are listed, so longer bonds may be left out.", "The remaining notes are on the crystal's structure and ground state.", "The crystal lies 31 meV per atom above another structure of this formula, a measured one (COD 9008672) in space group Fm-3m."]}, "run_times": {"this_property": ["Our DFT code, r²SCAN DFPT permittivity and Born charges with their ground state (2 atoms, 6×6×6 k-mesh, further k-points of its own for the field's response): 6 s on 4 vCPUs (Intel Xeon Platinum 8488C).", "Our DFT code, RPA@r²SCAN dielectric matrix at one q-point with its ground state (2 atoms, 2×2×2 k-mesh, 407 empty bands, 150 eV screening cutoff): 2 s on 4 vCPUs (AMD EPYC).", "Our DFT code, DD-RSH-CAM single point (2 atoms, 5×5×5 k-mesh): 3 s on 16 vCPUs (AMD EPYC).", "Our DFT code, DD-RSH-CAM's screened stand-in single point with band energies (2 atoms, 5×5×5 k-mesh, bands at 2 k-points): 5 s on 16 vCPUs (AMD EPYC).", "Our DFT code, r²SCAN single point (2 atoms, 6×6×6 k-mesh): 3 s on 4 vCPUs (Intel Xeon Platinum 8488C).", "Our DFT code, HSE06 single point with band energies (2 atoms, 5×5×5 k-mesh, bands at 2 k-points): 6 s on 16 vCPUs (AMD EPYC).", "Our DFT code, r²SCAN single point with band energies (2 atoms, 7×7×7 k-mesh, bands at 4 k-points): 3 s on 4 vCPUs (AMD EPYC 9R45).", "Our DFT code, r²SCAN DFPT Γ-point phonons, permittivity and Born charges with their ground state (2 atoms, 6×6×6 k-mesh, further k-points of its own for the field's response): 6 s on 4 vCPUs (Intel Xeon 6975P-C).", "pydefect, finite-size charge corrections, 25 runs: 2 to 3 s each on 4 vCPUs (AMD EPYC), summing to 53 s.", "Its runs, timed or not, include those on the perfect crystal, and the semilocal search for the defect's structures."]}}